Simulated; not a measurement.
{"formula": "Ni2PtIn", "space_group": "P4/mmm", "property": "relaxed structure and formation energy", "method": {"name": "r²SCAN", "program": "dft", "known_error": "On magnetic metals in our tests, it missed measured formation enthalpies by 0.08 eV per atom and volumes by 2% on average. Its competing phases and elements may have used any of our builds. Put on one zero, their energies agreed within 0.13 meV per atom in nine of ten, but about one magnetic run in fifty ended in another state."}, "notes": ["A learned potential took the relaxation's first steps, and DFT finished it. No distortion of lower symmetry was looked for, except any that an order of spins or orbitals brings, so the crystal may be unstable against one.", "The values with spin–orbit coupling rest on a further run, with no atom moved and the spins started along c. All the others leave it out.", "The hull is built from a list of measured and predicted phases of these elements, in the same method. Most of those were relaxed by a learned potential and then loosely by DFT, which in a few left the potential's cell as it was.", "In our tests the cohesive energies of 22 transition metals missed by 0.4 eV per atom on average, and a compound carries its elements' errors in proportion.", "The states at the Fermi level are averaged over about 0.1 eV.", "The formation energy is relative to ferromagnetic fcc Ni, fcc Pt and tetragonal In.", "Our list of phases has no other structure of this formula, so none was compared.", "r²SCAN can give a metal moments that are too large, or that the real one lacks, and can choose the wrong order."], "values": {"formation_energy_eV_per_atom": -0.228, "energy_above_hull_meV_per_atom": 85, "cohesive_energy_eV_per_atom": 4.57, "band_gap_eV": 0.0, "states_at_fermi_level_per_eV_per_atom": 0.59, "unenhanced_sommerfeld_coefficient_mJ_per_K2_per_mol_of_atoms": 1.38, "density_g_per_cm3": 12.72, "volume_Å3_per_atom": 13.95, "magnetic_order": "ferromagnetic", "kind_of_order_is_decided_in_this_method": true, "net_moment_μB_per_formula_unit": 0.94, "formation_energy_with_spin_orbit_eV_per_atom": -0.219, "band_gap_with_spin_orbit_eV": 0.0, "states_at_fermi_level_with_spin_orbit_per_eV_per_atom": 0.59, "dimensions_of_bonding": 3, "is_polar": false, "nearest_neighbours_Å": {"Ni–In": 2.69, "Ni–Pt": 2.69}, "neighbours": {"Ni": "4 Pt at 2.69 Å, 4 In at 2.69 Å and 4 Ni at 2.73 Å [cuboctahedron]", "Pt": "8 Ni at 2.69 Å and 4 In at 2.73 Å [cuboctahedron]", "In": "8 Ni at 2.69 Å and 4 Pt at 2.73 Å [cuboctahedron]"}, "shortest_distances_of_other_pairs_Å": {"Pt–Pt": 3.73, "In–In": 3.73}, "lowest_mixture_of_other_formulas": [{"formula": "PtIn", "space_group": "P6_3/mmc", "share_of_atoms": 0.5, "formation_energy_eV_per_atom": -0.626, "structure_is_from": "OQMD"}, {"formula": "Ni", "share_of_atoms": 0.5}], "energy_above_that_mixture_meV_per_atom": 85}, "structure": {"cell": {"a": 3.867, "c": 3.731}, "sites": [["Ni", "2e", 0, 0.5, 0.5], ["Pt", "1a", 0, 0, 0], ["In", "1c", 0.5, 0.5, 0]], "relaxed_in": "r²SCAN", "before_relaxation": {"source": "a calculated one from the Alexandria database", "space_group": "P4/mmm", "cell": {"a": 3.895, "c": 3.683}, "sites": [["Ni", "2e", 0, 0.5, 0.5], ["Pt", "1a", 0, 0, 0], ["In", "1c", 0.5, 0.5, 0]]}}, "notes_on_the_results": {"notes": ["The relaxed crystal is itself among the listed phases, one built by analogy with a form of Ni₂PtGa."]}, "run_times": {"relaxation_and_ground_state": ["The learned potential PET-OMat, first guess at the structure, which DFT may not use (4 atoms): 8 s on 4 vCPUs (AMD EPYC).", "r²SCAN single point, 11 runs: from 6 s (4 atoms, 150 k-points, spin-polarised) to 41 s (8 atoms, 810 k-points, spin-polarised) on 4 vCPUs (AMD EPYC), summing to 3.8 min.", "r²SCAN single point (16 atoms, 972 k-points, spin-polarised): 43 s on 16 vCPUs (AMD EPYC).", "r²SCAN relaxation (4 atoms, 640 k-points, spin-polarised, 4 steps): 16 s on 4 vCPUs (AMD EPYC).", "r²SCAN relaxation, 7 runs (spin-polarised): from 7 s (8 atoms, 7×7×7 k-mesh, 2 steps) to 1.9 min (16 atoms, 972 k-points, 4 steps) on 16 vCPUs (AMD EPYC), summing to 3.5 min.", "r²SCAN single point, 3 runs (spin-polarised, light settings): from 19 s (8 atoms, 384 k-points) to 78 s (4 atoms, 768 k-points) on 4 vCPUs (AMD EPYC), summing to 2.8 min.", "r²SCAN single point with band energies (4 atoms, 3,888 k-points, bands at 322 k-points, spin-polarised): 9 s on 16 vCPUs (AMD EPYC).", "r²SCAN single point with density of states (4 atoms, 2,662 k-points, spin-polarised): 28 s on 4 vCPUs (AMD EPYC).", "r²SCAN+SOC single point with density of states (4 atoms, 2,662 k-points): 21 s on 16 vCPUs (AMD EPYC).", "Together these used 1.7 vCPU-hours."]}}